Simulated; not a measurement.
{"formula": "C16H16N6", "space_group": "P2_1/c", "property": "orbital make-up of the electronic states", "method": {"name": "r²SCAN+rVV10, with Löwdin's projections of the states", "program": "our DFT code", "known_error": "In our tests on 61 crystals, our DFT code and VASP agreed within 0.05 eV on a centre and 1 point on a share nine times in ten, but another choice of orbitals often changes a share by 10 to 60% of itself, and typically moves a centre by 0.1 eV, or by 0.3 for an early metal's d and 0.7 for a metal's p."}, "notes": ["Our DFT code projects the states on free atoms' orbitals, made orthogonal by Löwdin's method, and our own script averages over energy, so counts and shares are approximate.", "A shell's centre is the mean energy of the middle 80% of its filled states, over all its element's atoms, and its marks are the means around their 10% and 90% points. Its count includes its share of the bonds, so a formally empty shell has one too.", "What a shell has below the lowest energy that is counted, as in the 2s bands of N, O and F, is left out, so its count can be short.", "Energies are from the valence-band top, and states are counted down to −12 eV. A shell may have gaps between its marks, so its centre is a mean and needn't be a level. Weight in a distant band can pull a mark far out, and the centre too.", "The shares of the highest filled and the lowest empty state are means over any states that are degenerate with them. Those within 0.3 eV can differ, since a flatter band nearby can outweigh that state.", "The rest of the states lies in shells that aren't named, such as most elements' outer s, or in no orbital, as between the atoms."], "caution": "The crystal's structure or ground state is in some doubt; see the notes after the results.", "values": {"filled_shells": {"C 2p": {"electrons_per_atom": 2.7, "centre_eV": -6.03, "lower_mark_eV": -9.8, "upper_mark_eV": -2.5}, "H 1s": {"electrons_per_atom": 0.7, "centre_eV": -6.12, "lower_mark_eV": -9.6, "upper_mark_eV": -3.6}, "N 2p": {"electrons_per_atom": 3.4, "centre_eV": -4.41, "lower_mark_eV": -9.1, "upper_mark_eV": -0.9}}, "shares_within_0.3_eV_of_the_valence_band_top_percent": {"N 2p": 57, "C 2p": 34, "H 1s": 8, "the rest": 1}, "shares_within_0.3_eV_of_the_conduction_band_bottom_percent": {"C 2p": 55, "N 2p": 43, "the rest": 2}, "shares_of_the_highest_filled_state_percent": {"N 2p": 54, "C 2p": 38, "H 1s": 7, "the rest": 1}, "shares_of_the_lowest_empty_state_percent": {"C 2p": 54, "N 2p": 43, "the rest": 2}}, "structure": {"cell": {"a": 10.312, "b": 4.114, "c": 15.417, "beta": 96.97}, "sites": [["C", "4e", 0.0496, 0.0906, 0.3453], ["C", "4e", 0.0499, 0.6007, 0.0194], ["C", "4e", 0.0529, 0.7026, 0.1068], ["C", "4e", 0.1474, 0.6034, 0.8833], ["C", "4e", 0.1514, 0.7064, 0.9726], ["C", "4e", 0.2393, 0.5116, 0.5931], ["C", "4e", 0.3358, 0.2071, 0.7207], ["C", "4e", 0.4442, 0.2153, 0.5864], ["H", "4e", 0.047, 0.1606, 0.2773], ["H", "4e", 0.2234, 0.6885, 0.846], ["H", "4e", 0.2374, 0.1677, 0.737], ["H", "4e", 0.3832, 0.1104, 0.2659], ["H", "4e", 0.4202, 0.2494, 0.5165], ["H", "4e", 0.3903, -0.02, 0.7301], ["H", "4e", 0.4679, -0.0401, 0.5994], ["H", "4e", 0.4691, 0.6376, 0.3916], ["N", "4e", 0.1479, 0.604, 0.644], ["N", "4e", 0.2466, 0.6011, 0.5096], ["N", "4e", 0.3329, 0.197, 0.1302]], "relaxed_in": "r²SCAN+rVV10", "starting_structure": "a measured one from the Crystallography Open Database"}, "ground_state": {"method": "r²SCAN+rVV10", "program": "our DFT code", "energy_above_hull_meV_per_atom": 168, "magnetic_order": "none"}, "notes_on_the_results": {"notes": ["The remaining notes are on the crystal's structure and ground state.", "In our tests on crystals of molecules, so narrow a gap in r²SCAN+rVV10 was typically 25 to 40% narrower than HSE06's, which may itself be too narrow."]}, "run_times": {"this_property": ["Our DFT code, r²SCAN+rVV10 single point with density of states (76 atoms, 63 k-points, 336-point k-mesh for the density of states): 2.0 min on 16 vCPUs (AMD EPYC)."]}}